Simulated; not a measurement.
{"compound": "Ga(C8H19Sb)(tBu)3", "formula": "C20H46GaSb", "g_per_mol": 478.1, "ligands_with_charges_guessed_from_their_bond_lengths": {"C8H19Sb": "C[CH2][Sb]([CH2]C)[C](C)(C)C, bound by 1 Sb", "tBu": "C[C-](C)C, bound by 1 C"}, "crystal": "The start is a measured structure (at 120 K, Schuchmann et al., 2007, doi:10.1107/S1600536807021149; COD 2213688). As it's used here, it's in P2_1/c and is made of molecules, with 4 C20H46GaSb in a primitive cell.", "method": "Plane-wave PAW DFT in VASP 6.6.1, at 520 eV, without spin–orbit coupling. rev-vdW-DF2 relaxed the crystal, with its cell and in its starting symmetry unless a mode at Γ proved clearly unstable, and the free molecule. r²SCAN-D4, r²SCAN+rVV10 and, in all but the dearest crystals, PBE0-D4 are single points on those structures. The compound is taken to stay this crystal and to evaporate whole: melting, other crystal forms, the loss of a ligand and decomposition weren't calculated, so a value doesn't show that it can be sublimed. Each molecule is in a cube that keeps it over 9 Å from its images, with a dipole correction. The crystal's k-mesh is 2×2×1 for its energies, in a primitive cell of 9.0×11.0×23.7 Å, and repeats over at least 10.5 Å for its relaxation. PBE0's exact exchange is cut off at 7 Å in both phases. No larger or smaller molecule was tried in the vapour. Its vibrations weren't calculated, so it has no vapour pressure, and the crystal's stability is untested.", "known_errors": ["In a check against measurements, rev-vdW-DF2 met our marks for enthalpies and temperatures, but missed our mark for changes between like compounds. They're mostly halides, carbonyls, cyclopentadienyls and β-diketonates, with no amide or alkoxide. Some vibrations, single points and gases' shapes were redone after its first scores.", "On 69 measured crystals the enthalpy's mean error was 13% in rev-vdW-DF2, 13% in r²SCAN-D4, 19% in r²SCAN+rVV10 and 11% in PBE0-D4, with biases of +8%, +3%, +17% and +3%. Part of that is the measurements', as two of one compound differ by 13% on average, in the 39 that have several. In rev-vdW-DF2 the change between 92 like pairs was off by 14 kJ/mol (81% of its mean size), with the right sign in 40 of the 53 changes of 10 kJ/mol or more.", "On 29, the kelvins at which a measured pressure is reached were off by 8%, 12%, 8% and 12%, in that order of methods, and the pressures by a mean 1.0, 1.6, 1.0 and 1.7 powers of ten. For the 16 metal-organics, hypothetical packings included, log10 of the calculated pressure over the measured one averaged +1.2, +1.9, +0.1 and +2.4, and 9 M(acac)3's entropies of sublimation were 12 to 20% too high, which r²SCAN+rVV10's high enthalpies offset.", "Hypothetical packings were off by 24% in 25 enthalpies and 15% in 6 temperatures, in rev-vdW-DF2. The worst temperature, ZrBr4's, was off by -44%.", "A second DFT program, our DFT code, repeated 44 early crystals' static energies on the same structures. It differed by a mean 1.5% in r²SCAN+rVV10, but was always lower in rev-vdW-DF2: by 4 to 7% for compounds with carbon, and by up to 18% for halides.", "In small crystals, 680 eV (six tested) or finer grids (five) moved the static energies by 0.6% at most. Another 3 Å on the least vacuum and the mesh's least repeat (eleven) moved them by up to 0.3%, or 2% in SbI3. A larger cell for the vibrations moved six crystals' entropies by up to 1.6%, and their lowest optical modes by up to 7%, but in 39 whose first cell had forces of over 0.04 eV/Å it moved the entropy by up to 6%, and in 17 of those a low mode by 10 to 58%. ", "For a random 30 early molecules of over 35 atoms, a longer search of the gas's shapes, from another seed, gained at most 0.6 kJ/mol (0.3% of the static energy). "], "spin": {"net_unpaired_electrons": "0", "about": "No other spin of the crystal's own molecule was calculated."}, "sublimation": [{"change": "Ga(C8H19Sb)(tBu)3, crystal → Ga(C8H19Sb)(tBu)3, gas", "static_energy_kJ_per_mol": {"rev-vdW-DF2": 127.2, "r²SCAN-D4": 111.4, "r²SCAN+rVV10": 129.3, "PBE0-D4": 103.3, "range": "26.0 kJ/mol, 22% of their mean size"}, "enthalpy_at_298_K_kJ_per_mol_guessed_as_2RT_less": {"rev-vdW-DF2": 122.2, "r²SCAN-D4": 106.5, "r²SCAN+rVV10": 124.4, "PBE0-D4": 98.3, "range": "26.1 kJ/mol, 23% of their mean size"}}], "parts_of_the_first_static_energy_kJ_per_mol": {"parting_the_rigid_molecules_in_rev-vdW-DF2": 132.5, "their_relaxing_in_the_gas_in_rev-vdW-DF2": -5.3, "the_D4_term_of_r²SCAN-D4": 80.6, "the_D4_term_of_PBE0-D4": 122.2}, "in_rev-vdW-DF2": {"mean_bonds_Å": {"measured": {"Ga–C": 2.038, "Ga–Sb": 2.924}, "relaxed_crystal": {"Ga–C": 2.058, "Ga–Sb": 2.894}, "gas": {"Ga–C": 2.057, "Ga–Sb": 2.941}}, "crystal": {"density_g_per_cm3": 1.355, "short_contacts_between_molecules_Å": {"C···H": 2.68, "H···H": 2.17, "C···C": 3.56}, "space_group": "P2_1/c", "hall_symbol": "-P 2ybc", "cell_Å_and_degrees": [9.041, 23.665, 13.979, 90.0, 128.429, 90.0], "fractional_sites": "Sb 0.7150 0.8421 0.9314; Ga 0.4451 0.9137 0.7255; C 0.7379 0.9978 0.7796; C 0.4213 0.0351 0.6965; C 0.6487 0.0053 0.9143; C 0.6479 0.8608 0.6410; C 0.3269 0.8229 0.5427; C 0.3643 0.9192 0.4894; C 0.2139 0.9367 0.8060; C 0.0355 0.9226 0.5830; C 0.1728 0.8402 0.7242; C 0.5185 0.7221 0.8392; C 0.0982 0.8103 0.9835; C 0.5954 0.8231 0.0932; C 0.8415 0.8974 0.1704; C 0.9301 0.7947 0.1937; C 0.5736 0.9916 0.7841; C 0.4482 0.8763 0.5938; C 0.2057 0.9021 0.7102; C 0.7069 0.7513 0.8952; C 0.0048 0.8587 0.9998; C 0.7767 0.8386 0.1132; H 0.6963 0.9904 0.6880; H 0.8562 0.9691 0.8440; H 0.7947 0.0415 0.8061; H 0.4820 0.0785 0.7233; H 0.3007 0.0346 0.6979; H 0.3654 0.0288 0.6012; H 0.6996 0.0497 0.9374; H 0.5408 0.0007 0.9272; H 0.7700 0.9783 0.9826; H 0.6454 0.8452 0.5649; H 0.7095 0.8265 0.7097; H 0.7463 0.8968 0.6827; H 0.1795 0.8311 0.5047; H 0.3832 0.7896 0.6127; H 0.3222 0.8050 0.4673; H 0.3573 0.9006 0.4137; H 0.2194 0.9321 0.4506; H 0.4504 0.9579 0.5185; H 0.0843 0.9296 0.7973; H 0.2231 0.9824 0.7960; H 0.3353 0.9249 0.9001; H 0.9035 0.9178 0.5722; H 0.0472 0.9676 0.5683; H 0.0161 0.8983 0.5085; H 0.0396 0.8364 0.7121; H 0.2867 0.8233 0.8157; H 0.1602 0.8124 0.6563; H 0.4764 0.7255 0.8978; H 0.5274 0.6766 0.8258; H 0.4034 0.7402 0.7497; H 0.1025 0.7712 0.0280; H 0.2450 0.8212 0.0242; H 0.0250 0.8006 0.8865; H 0.5433 0.7806 0.0535; H 0.6220 0.8235 0.1821; H 0.4820 0.8539 0.0336; H 0.8733 0.8966 0.2608; H 0.7309 0.9294 0.1144; H 0.9708 0.9115 0.1855; H 0.9667 0.7952 0.2855; H 0.0617 0.8034 0.2070; H 0.8834 0.7516 0.1573; H 0.7445 0.7486 0.8340; H 0.8226 0.7316 0.9825; H 0.9979 0.8971 0.9527; H 0.0849 0.8697 0.0970"}, "gas": {"Ga(C8H19Sb)(tBu)3": {"search": "The learned potential OrbMol-v2 relaxed 40 shaken starts, with any groups turned, and no other isomer tried. DFT relaxed the shape that it has in the crystal's start, and the potential's lowest. The second ended lower, by 2.1 kJ/mol.", "ligand_atoms_at_bonding_distance": "Ga has 3 C and 1 Sb", "dipole_D": 4.3, "structure_Å": "Sb -1.058 -0.545 -0.660; Ga 1.216 0.490 0.889; C -0.995 2.235 1.929; C -0.351 0.378 3.439; C 1.183 2.318 3.140; C 3.018 -1.788 0.154; C 3.180 -0.914 2.483; C 1.279 -2.378 1.815; C 1.383 3.055 -0.629; C 3.540 2.040 0.083; C 2.284 1.083 -1.846; C 0.167 -2.265 -2.991; C -2.473 -2.582 1.292; C -3.147 1.579 -1.368; C -3.216 -0.410 -2.902; C -1.404 1.302 -3.143; C 0.185 1.393 2.424; C 2.208 -1.257 1.341; C 2.137 1.731 -0.464; C -0.736 -2.410 -1.768; C -2.737 -1.271 0.556; C -2.312 0.568 -2.155; H -1.778 1.613 1.463; H -0.696 3.001 1.197; H -1.472 2.762 2.782; H -0.881 0.904 4.261; H 0.452 -0.217 3.903; H -1.071 -0.324 2.987; H 0.691 2.816 4.001; H 2.052 1.769 3.538; H 1.563 3.114 2.481; H 2.375 -2.048 -0.704; H 3.561 -2.711 0.446; H 3.773 -1.067 -0.197; H 2.654 -0.589 3.395; H 3.893 -0.121 2.205; H 3.778 -1.810 2.755; H 1.874 -3.267 2.112; H 0.671 -2.088 2.685; H 0.592 -2.709 1.019; H 1.898 3.699 -1.373; H 1.330 3.626 0.311; H 0.350 2.908 -0.986; H 4.071 2.737 -0.599; H 3.508 2.520 1.075; H 4.164 1.135 0.168; H 2.810 1.774 -2.538; H 1.308 0.854 -2.303; H 2.864 0.149 -1.814; H 0.355 -3.246 -3.457; H 1.145 -1.832 -2.730; H -0.283 -1.620 -3.761; H -2.228 -3.401 0.598; H -3.366 -2.892 1.860; H -1.643 -2.493 2.007; H -2.517 2.293 -0.814; H -3.771 2.164 -2.070; H -3.829 1.095 -0.652; H -3.870 0.156 -3.592; H -3.877 -0.979 -2.229; H -2.644 -1.127 -3.511; H -2.030 1.858 -3.868; H -0.766 0.616 -3.721; H -0.752 2.033 -2.643; H -0.298 -3.106 -1.036; H -1.732 -2.795 -2.035; H -2.976 -0.460 1.261; H -3.588 -1.370 -0.136"}}}, "run_times": ["r²SCAN single point on a molecule, to choose its spin, in VASP (68 atoms): 58 s on 32 vCPUs (Intel Xeon).", "rev-vdW-DF2 relaxation of a crystal and its cell in VASP (272 atoms): 1,533 s on 32 vCPUs (AMD EPYC).", "single points on a crystal, up to r²SCAN+rVV10, in VASP (272 atoms): 886 s on 32 vCPUs (AMD EPYC).", "single points on a crystal, up to PBE0, in VASP (272 atoms): 11,087 s on 32 vCPUs (AMD EPYC).", "rev-vdW-DF2 single point on a molecule in its crystal's shape, in VASP (68 atoms): 116 s on 32 vCPUs (AMD EPYC).", "a search of a molecule's shapes, with the learned potential OrbMol-v2 (68 atoms): 292 s on 8 vCPUs (AMD EPYC).", "rev-vdW-DF2 relaxation of a molecule in VASP, 2 runs (68 atoms): 285 to 715 s each on 32 vCPUs (AMD EPYC).", "single points on a molecule, up to r²SCAN+rVV10, in VASP (68 atoms): 376 s on 32 vCPUs (AMD EPYC).", "single points on a molecule, up to PBE0, in VASP (68 atoms): 174 s on 32 vCPUs (AMD EPYC)."]}